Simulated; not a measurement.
{"formula": "Ru2HfIn", "space_group": "P4/mmm", "property": "relaxed structure and formation energy", "method": {"name": "r²SCAN", "program": "dft", "known_error": "On alloys and other crystals with few anions or none in our tests, it missed measured formation enthalpies by 0.05 eV per atom and volumes by 1.5% on average. Its competing phases and elements may have used any of our builds. Put on one zero, their energies agreed within 0.13 meV per atom in nine of ten, but about one magnetic run in fifty ended in another state."}, "notes": ["A learned potential took the relaxation's first steps, and DFT finished it. No distortion of lower symmetry was looked for, except any that an order of spins or orbitals brings, so the crystal may be unstable against one.", "The values with spin–orbit coupling rest on a further run, with no atom moved. All the others leave it out.", "The hull is built from a list of measured and predicted phases of these elements, in the same method. Most of those were relaxed by a learned potential and then loosely by DFT, which in a few left the potential's cell as it was.", "In our tests the cohesive energies of 22 transition metals missed by 0.4 eV per atom on average, and a compound carries its elements' errors in proportion.", "The states at the Fermi level are averaged over about 0.1 eV.", "The formation energy is relative to hcp Ru, hcp Hf and tetragonal In."], "caution": "Some of these results are doubtful; see the notes after them.", "structure": {"cell": {"a": 3.23, "c": 6.375}, "sites": [["Ru", "2g", 0, 0, 0.2469], ["Hf", "1c", 0.5, 0.5, 0], ["In", "1d", 0.5, 0.5, 0.5]], "relaxed_in": "r²SCAN", "before_relaxation": {"source": "a calculated one from the Alexandria database", "space_group": "P4/mmm", "cell": {"a": 3.248, "c": 6.421}, "sites": [["Ru", "2g", 0, 0, 0.2451], ["Hf", "1c", 0.5, 0.5, 0], ["In", "1d", 0.5, 0.5, 0.5]]}}, "values": {"formation_energy_eV_per_atom": -0.493, "energy_above_hull_meV_per_atom": 37, "cohesive_energy_eV_per_atom": 5.83, "band_gap_eV": 0.0, "states_at_fermi_level_per_eV_per_atom": 0.57, "unenhanced_sommerfeld_coefficient_mJ_per_K2_per_mol_of_atoms": 1.35, "density_g_per_cm3": 12.37, "volume_Å3_per_atom": 16.63, "magnetic_order": "none", "formation_energy_with_spin_orbit_eV_per_atom": -0.5, "band_gap_with_spin_orbit_eV": 0.0, "states_at_fermi_level_with_spin_orbit_per_eV_per_atom": 0.58, "dimensions_of_bonding": 3, "is_polar": false, "nearest_neighbours_Å": {"Ru–Hf": 2.77, "Ru–In": 2.8}, "neighbours": {"Ru": "4 Hf at 2.77 Å, 4 In at 2.80 Å and 6 Ru (1 at 3.15 and 5 at 3.23 Å)", "Hf": "8 Ru at 2.77 Å, 2 In at 3.19 Å and 4 Hf at 3.23 Å", "In": "8 Ru at 2.80 Å, 2 Hf at 3.19 Å and 4 In at 3.23 Å"}, "lowest_mixture_of_other_formulas": [{"formula": "Hf3Ru4In", "space_group": "R-3m", "share_of_atoms": 0.667, "formation_energy_eV_per_atom": -0.714, "structure_is_from": "Alexandria"}, {"formula": "RuIn3", "space_group": "P4_2/mnm", "share_of_atoms": 0.222, "formation_energy_eV_per_atom": -0.243, "structure_is_from": "the Materials Project"}, {"formula": "Ru", "share_of_atoms": 0.111}], "energy_above_that_mixture_meV_per_atom": 37}, "notes_on_the_results": {"notes": ["Another structure of this formula, one built by analogy with a form of Ru₂HfAl, in space group Fm-3m, lies 5 meV per atom above the crystal, which counts as a tie, and has nearly the same volume.", "No lower state came from starting with parallel spins."]}, "run_times": {"relaxation_and_ground_state": ["The learned potential PET-MAD, first guess at the structure, which DFT may not use (4 atoms): 10 s on 4 vCPUs (AMD EPYC).", "r²SCAN single point, 4 runs (4 atoms): from 7 s (486 k-points, light settings) to 11 s (486 k-points, spin-polarised, light settings) on 4 vCPUs (Intel Xeon), summing to 37 s.", "r²SCAN relaxation (4 atoms, 512 k-points, 6 steps): 11 s on 4 vCPUs (Intel Xeon).", "r²SCAN relaxation (4 atoms, 3,150 k-points, 5 steps): 26 s on 16 vCPUs (Intel Xeon).", "r²SCAN single point with band energies (4 atoms, 648 k-points, bands at 288 k-points): 12 s on 4 vCPUs (Intel Xeon).", "r²SCAN single point with density of states (4 atoms, 1,944 k-points): 29 s on 4 vCPUs (Intel Xeon).", "r²SCAN+SOC single point with density of states (4 atoms, 1,944 k-points): 8 s on 16 vCPUs (AMD EPYC).", "Together these used 16 vCPU-minutes."]}}